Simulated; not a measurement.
{"formula": "HfFePtAl", "space_group": "F-43m", "property": "altermagnetism and spin splitting", "method": {"name": "r²SCAN", "program": "dft", "known_error": "Its classing of a given order agreed with a second analysis for all 137 antiferromagnets in our tests, so it is as sure as the calculated order and structure."}, "notes": ["The values leave out spin–orbit coupling.", "The remaining notes are on the crystal's structure and ground state.", "r²SCAN puts the magnetic metals Cr, Fe and Co too low in energy beside many of their compounds, so one that has been made can seem unstable, most of all where that element is among its competing phases.", "r²SCAN can give a metal moments that are too large, or that the real one lacks, and can choose the wrong order."], "caution": "The crystal's structure or ground state is in some doubt; see the notes after the results.", "values": {"is_altermagnet": false, "largest_spin_moment_within_a_sphere_μB": 1.93}, "structure": {"cell": {"a": 6.252}, "sites": [["Hf", "4a", 0, 0, 0], ["Fe", "4c", 0.25, 0.25, 0.25], ["Pt", "4d", 0.75, 0.75, 0.75], ["Al", "4b", 0.5, 0.5, 0.5]], "relaxed_in": "r²SCAN", "starting_structure": "a calculated one from the Open Quantum Materials Database"}, "ground_state": {"method": "r²SCAN", "program": "dft", "energy_above_hull_meV_per_atom": 114, "magnetic_order": "antiferromagnetic"}, "notes_on_the_results": {"notes": ["In the calculated order, spins are opposed in 2/3 of the Fe–Fe pairs at 4.42 Å and in none at 6.25 Å. The real crystal's pattern can be another.", "It isn't an altermagnet, since a translation takes one spin's atoms to the other's, which makes the two spins' bands the same at every k-point. None of the orders that were searched is one.", "The remaining notes are on the crystal's structure and ground state.", "In its magnetic order, a distortion strains the crystal by up to 0.2%, which is averaged out in the structure that is given."]}}